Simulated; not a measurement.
{"formula": "Ba2TeSe2", "space_group": "I4/mmm", "property": "point defect", "of": {"defect": "P on Se's site"}, "method": {"name": "r²SCAN+rVV10 supercell at one k-point, searched from several starting structures in PBEsol, corrected for its size, and set against HSE06's band edges", "program": "VASP 6.6.1, with our DFT code for the band edges and the permittivity, and pydefect 0.10.1 for the correction", "known_error": "Twenty-four acceptors' levels were 0.26 eV from measured ones on average, and mostly too deep, and localised holes were up to 0.8 eV too deep; formation energies were 0.5 eV off for Schottky and Frenkel pairs, nearly all in halides, and a like calculation of neutral oxygen vacancies was 0.8 eV off."}, "notes": ["Charges from +1 to −1 were calculated, in a supercell of 50 atoms whose images lie 11.0 Å apart. There, at one mean-value k-point, away from Γ, VASP relaxed ten defect structures with PBEsol, and then, with r²SCAN+rVV10, the best at each charge that the defect held. A relaxation stops, often at its first step in the second functional, once it is predicted to gain under 4 meV more in the first or 8 meV in the second, and that gain is counted. One that runs out of steps may have up to 50 meV left. The size correction (after Kumagai and Oba) uses a static permittivity of 12 to 27 by axis.", "The remaining notes are on the crystal's structure and ground state.", "The gap in r²SCAN+rVV10 is typically 20 to 30% too narrow, by our tests."], "caution": "Some of these results are doubtful; see the notes after them.", "values": {"host_band_gap_eV": 1.97, "stable_charges": [1, 0, -1], "transition_levels": [{"charges": "+1/0", "above_valence_band_eV": null, "below_conduction_band_eV": null}, {"charges": "0/-1", "above_valence_band_eV": 0.77, "below_conduction_band_eV": 1.2, "kind": "hole localised at the defect"}], "formation_energy_with_fermi_level_at_valence_band_top_eV": {"+1": 2.07, "0": 2.27, "-1": 3.03}, "formation_energy_with_fermi_level_in_mid_gap_eV": 2.05, "growth_for_these_energies": {"favours_the_defect": "most", "chemical_potentials_from_elements_at_0_K_eV": {"P": -0.38, "Se": -0.45}, "in_equilibrium_with": ["the phases into which the crystal would decompose, in its place", "elemental Te", "solid BaSe from the Materials Project", "solid BaTe₃ from the Materials Project", "solid Ba₂P₂Se₆ from the Materials Project"]}, "unpaired_electrons": {"+1": 2, "0": 1, "-1": 0}, "capture_of_a_carrier": {"charge_before": 0, "captures": "electron", "zero_phonon_line_eV": 1.2, "relaxation_energy_eV": 0.43, "mean_phonon_energy_meV": 15, "huang_rhys_factor": 27.9, "classical_barrier_to_nonradiative_capture_eV": 0.35, "emission_peak_if_radiative_eV": 0.77, "emission_width_at_300_K_eV": 0.35}}, "structure": {"cell": {"a": 4.527, "c": 16.624}, "sites": [["Ba", "4e", 0, 0, 0.3676], ["Te", "2a", 0, 0, 0], ["Se", "4e", 0, 0, 0.1709]], "relaxed_in": "r²SCAN+rVV10", "starting_structure": "a calculated one from the Alexandria database"}, "ground_state": {"method": "r²SCAN+rVV10", "program": "our DFT code", "energy_above_hull_meV_per_atom": 30, "magnetic_order": "none"}, "notes_on_the_results": {"notes": ["Aligned by the mean electrostatic potential, HSE06's valence-band top lies 0.29 eV below r²SCAN+rVV10's, and its conduction-band bottom 0.19 eV above r²SCAN+rVV10's, whose gap is 1.49 eV with the supercell's settings. These values leave out spin–orbit coupling, which narrows the ground state's gap by 0.09 eV. Unless it is said below, a deep level stays put while those edges move, so its depth changes by that edge's shift.", "The level (+1/0) isn't settled, since if the localised hole comes out too deep, it comes out too near the valence band. The crossing (+1/−1) doesn't depend on that, and lies 0.48 eV above the valence-band top. At the level (0/−1) the hole is localised on and around one P (one with 5 Ba and 1 Te neighbours). Its energy is taken from the orbital that it empties, in the distorted cell with that orbital filled, since r²SCAN would spread it out, and moves with the valence-band top from r²SCAN to HSE06.", "At a charge of −1, it has 1 Te at 2.56 Å and 5 Ba at 3.05 to 3.20 Å, where Se had 1 Te at 2.84 Å and 5 Ba at 3.27 Å. At a charge of +1, with two unpaired electrons and 66% of the atoms' spin on one P and one Te, it has 1 Te at 2.44 Å and 5 Ba at 3.34 to 3.40 Å, where Se had 1 Te at 2.84 Å and 5 Ba at 3.27 Å. At a charge of 0 the defect has the localised hole. 44% of its orbital is on one P, with 20% on one Te nearby. The P's bond to Te, of 2.56 Å, shortens by 0.07 Å, and its 5 bonds to Ba, of 3.05 to 3.20 Å, lengthen by between 0.08 and 0.20 Å.", "These energies put the crystal 30 meV per atom above its competing phases of other formulas, so it is taken as level with them, which narrows the chemical potentials' range or fixes them.", "At a charge of 0 the defect can capture an electron from the conduction-band bottom, which frees 1.20 eV. The atoms then move, by 4.9 amu^½ Å in mass-weighted distance, and give 0.43 eV to phonons, so the emission peaks at 0.77 eV. Of that relaxation, 0.15 eV is the correction for the cell's size, mostly for the ions' polarisation beyond it. The motion and its forces are only those within the cell. By the forces that set off that motion, the phonons' mean energy is 15 meV, and so the Huang–Rhys factor is 28. That makes the band 0.19 eV wide at half its height in the cold, and 0.35 eV at 300 K. The two states' parabolas cross 0.35 eV up, which is the classical barrier to capture without light. Any error in HSE06's gap passes into these energies. Stiff modes rule the phonons' mean energy, so the Huang–Rhys factor is a lower bound. The electron is taken from its band's edge, though by this method it first traps itself in this crystal, by 0.31 eV, which would lower the zero-phonon line by as much. In our tests in GaN, this method's emission peaks were 0.15 to 0.9 eV too low.", "At a charge of +1 at least one starting structure didn't settle, or rearranged the whole cell, and is left out.", "These numbers aren't settled, and are only for information. Counted from the valence-band top, the runs put the level (+1/0) at 0.20 eV.", "The charge 0 is stable by only 0.28 eV, which is within this method's error, so it may not be stable at all. Each charge's spin was chosen at a k-point that splits degenerate levels, and in PBEsol unless another came close there, so a higher one may be the true one. Only the nearest neighbours are listed, so longer bonds may be left out."]}, "run_times": {"this_property": ["Our DFT code, r²SCAN single point, 2 runs (5 atoms): 6 s (75 k-points) and 6 s (243 k-points) on 4 vCPUs (AMD EPYC).", "Our DFT code, r²SCAN single point with band energies, 3 runs (5 atoms, 75 k-points): from 7 s (bands at 16 k-points) to 11 s (bands at 56 k-points) on 4 vCPUs (AMD EPYC), summing to 25 s.", "Our DFT code, HSE06 single point with band energies (5 atoms, 75 k-points, bands at 5 k-points): 60 s on 16 vCPUs (Intel Xeon).", "Our DFT code, r²SCAN single point with band energies (5 atoms, 147 k-points, bands at 4 k-points): 6 s on 4 vCPUs (Intel Xeon).", "Our DFT code, r²SCAN DFPT Γ-point phonons, permittivity and Born charges with their ground state (5 atoms, 100 k-points, 600-point k-mesh for the density and further k-points of its own for the field's response): 98 s on 4 vCPUs (Intel Xeon).", "pydefect, finite-size charge corrections, 31 runs: 3 to 8 s each on 4 vCPUs (AMD EPYC), summing to 2.3 min.", "Its runs, timed or not, include those on the perfect crystal, and any on an element, but not those behind its hull of competing phases."]}}